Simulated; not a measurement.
{"material": "Co(0001) on ReO₃(110) (rhenium trioxide structure)", "family": "metal films on metallic oxides", "design": {"metal": "Co(0001)", "substrate": "ReO3(110)"}, "interface": "Co(0001) on ReO₃(110) (rhenium trioxide structure)", "metal_structure": "hcp", "model": "A clean film on a clean face, at 0 K. It is strained to a common cell with at least six of its atoms to a layer, and never to a smaller one or a multiple of that, even where the two lattices match, so it usually meets the face at many different sites. The work of adhesion is the work to part them, or twice the metal's surface energy if that is less. The contact angle follows from it by the Young–Dupré equation.", "method": "r²SCAN+rVV10 with PAW at 450 eV, in the DFT code. The learned potential PET-MAD searched for the face's reconstruction and the film's placing, and DFT relaxed the lowest that it found, with the ceramic's lower half held and the film's outer layers rigid. There is no dipole correction. The ceramic's surface energy is that of the lowest reconstruction that PET-MAD found in short searches of the face's smallest cell and of larger ones, by r²SCAN+rVV10, with its own PAW datasets and a smooth cutoff centred on 540 eV. It was relaxed on the slab's top, and the underside's share was taken off, so that the value is for a slab with it on both faces. A longer search might lower it. Each material's crystal, the ceramic's surface energy, the metal's and an insulator's band edges were calculated once beforehand, and aren't among this design's timed runs. The crystals and edges are from the DFT code, and a surface energy whose method isn't given above is from the DFT code.", "check_against_measurements": {"summary": "No measurement of wetting was found for these crystals, so the values are unchecked. On insulating oxides and halides, the same method's changes were 0.73 J/m² off, against 0.84 for predicting none.", "properties": {}}, "known_limit": "There is no Hubbard U, and no spin unless the metal is a magnet, so the oxide's metal ions at the cut face may be poorly described.", "warnings": ["This face is polar, so half of its outermost plane was moved to the slab's other side. A real one may be compensated otherwise.", "The pair was screened for reactions by a potential with no spin, which can miss this metal's."], "caution": "Some of these results are doubtful; see the notes after them.", "work_of_adhesion_J_per_m2": null, "work_to_part_J_per_m2": null, "work_to_part_before_sides_relax_J_per_m2": null, "work_to_part_by_PET_MAD_J_per_m2": null, "given_back_as_sides_relax_J_per_m2": null, "contact_angle_degrees": null, "metal_surface_energy_J_per_m2": 2.55, "ceramic_surface_energy_mean_of_both_faces_J_per_m2": 0.85, "first_layer_above_highest_ceramic_atom_angstrom": 1.15, "first_layer_to_nearest_ceramic_atom": {"Co–O": {"least_angstrom": 1.85, "mean_angstrom": 2.04, "film_atoms": 15, "film_atoms_near_the_least": 14, "near_means_within_angstrom": 0.35}, "Co–Re": {"least_angstrom": 2.55, "mean_angstrom": 3.01, "film_atoms": 15, "film_atoms_near_the_least": 7, "near_means_within_angstrom": 0.35}}, "in_the_top_angstrom_of_a_cell_of_the_bare_face": "1 O, for the reconstruction under the film", "area_angstrom2": 79.1, "film_principal_strains": [0.0118, -0.0087], "angle_as_laid_between_film_shortest_in_plane_bond_and_face_shortest_repeat_degrees": 25.2, "k_mesh": [4, 2, 1], "crystals": ["ReO₃ is indexed in Pm-3m, with a = 3.740 Å, as DFT relaxed it. It started from the Crystallography Open Database's entry 1010031, which PET-MAD relaxed first."], "structure_relaxed_by_PET_MAD": {"cell_angstrom": [[-5.29, 3.74, 0.0], [-5.29, -11.221, 0.0], [0.0, 0.0, 28.623]], "elements": ["O", "O", "O", "O", "Re", "Re", "Re", "Re", "O", "O", "O", "O", "O", "O", "O", "O", "O", "O", "O", "O", "Re", "Re", "Re", "Re", "O", "O", "O", "O", "O", "O", "O", "O", "O", "O", "O", "O", "Re", "Re", "Re", "Re", "O", "O", "O", "O", "O", "O", "O", "O", "O", "O", "O", "O", "Re", "Re", "Re", "Re", "O", "O", "O", "O", "O", "O", "O", "O", "Co", "Co", "Co", "Co", "Co", "Co", "Co", "Co", "Co", "Co", "Co", "Co", "Co", "Co", "Co", "Co", "Co", "Co", "Co", "Co", "Co", "Co", "Co", "Co", "Co", "Co", "Co", "Co", "Co", "Co", "Co", "Co", "Co", "Co", "Co", "Co", "Co", "Co", "Co", "Co", "Co", "Co", "Co", "Co", "Co", "Co", "Co", "Co", "Co", "Co", "Co", "Co", "Co", "Co", "Co", "Co", "Co", "Co", "Co", "Co"], "positions_angstrom": [[-0.023, 0.001, 5.5], [-5.312, -7.48, 5.5], [-5.312, 0.001, 5.5], [-5.312, -3.739, 5.5], [-5.28, -7.484, 7.196], [-5.28, -3.743, 7.196], [-10.569, -7.484, 7.196], [-5.28, -0.003, 7.196], [-5.279, -5.611, 7.261], [-5.279, -1.871, 7.261], [-5.279, -9.351, 7.261], [-5.279, 1.87, 7.261], [-9.129, -7.48, 8.269], [-3.839, -7.48, 8.269], [-3.839, 0.0, 8.269], [-3.839, -3.74, 8.269], [-6.673, -7.48, 8.324], [-6.673, -3.74, 8.324], [-1.383, 0.0, 8.324], [-6.673, 0.0, 8.324], [-7.932, -7.48, 9.772], [-7.932, -3.74, 9.772], [-2.642, 0.0, 9.772], [-2.642, -3.74, 9.772], [-7.936, -5.61, 9.753], [-2.646, -5.61, 9.753], [-2.646, 1.87, 9.753], [-2.646, -1.87, 9.753], [-6.612, -7.481, 11.059], [-6.612, -3.74, 11.059], [-1.322, 0.0, 11.059], [-6.612, -0.0, 11.059], [-9.257, -7.481, 11.059], [-3.967, -7.481, 11.059], [-3.967, 0.0, 11.059], [-3.967, -3.74, 11.059], [-5.249, -7.477, 12.392], [-5.245, -3.744, 12.388], [-0.016, 0.0, 12.41], [-5.283, 0.002, 12.393], [-5.374, -5.615, 12.4], [-5.215, -1.874, 12.402], [-5.211, -9.35, 12.427], [-5.38, 1.871, 12.406], [-9.216, -7.604, 13.695], [-3.812, -7.288, 13.601], [-3.883, 0.097, 13.625], [-3.8, -3.873, 13.601], [-6.429, -7.623, 13.923], [-6.413, -3.666, 13.851], [-1.272, 0.091, 13.856], [-6.479, -0.087, 13.856], [-7.91, -7.478, 14.962], [-7.863, -3.842, 14.945], [-2.715, -0.052, 15.025], [-2.622, -3.791, 15.023], [-7.882, -5.639, 14.693], [-2.532, -5.68, 15.312], [-2.753, 1.864, 15.306], [-2.567, -1.911, 15.071], [-10.348, -7.723, 16.105], [-9.519, -3.986, 16.137], [-4.605, -0.589, 16.056], [-4.433, -3.616, 16.096], [-9.214, -6.865, 17.209], [-8.198, -4.607, 17.302], [-7.24, -2.342, 17.066], [-6.053, -0.1, 17.138], [-10.325, -9.09, 17.287], [-7.784, -8.874, 17.102], [-6.867, -6.591, 17.262], [-5.788, -4.353, 17.156], [-4.706, -2.1, 17.168], [-3.534, 0.164, 17.341], [-10.697, -4.838, 17.272], [-9.702, -2.606, 17.343], [-8.513, -0.347, 17.388], [-7.448, 1.845, 16.999], [-11.702, -7.117, 17.167], [-9.132, -8.27, 19.202], [-8.098, -6.018, 19.201], [-7.022, -3.75, 19.156], [-5.995, -1.524, 19.144], [-4.918, 0.707, 19.218], [-7.704, -10.238, 19.188], [-6.704, -8.015, 19.16], [-5.652, -5.722, 19.185], [-4.6, -3.5, 19.226], [-3.505, -1.309, 19.194], [-10.566, -6.253, 19.202], [-9.524, -4.015, 19.264], [-8.438, -1.788, 19.204], [-7.335, 0.496, 19.161], [-11.643, -8.52, 19.169], [-9.261, -6.836, 21.119], [-8.203, -4.592, 21.119], [-7.146, -2.348, 21.119], [-6.088, -0.104, 21.119], [-10.319, -9.08, 21.119], [-7.851, -8.831, 21.119], [-6.793, -6.587, 21.119], [-5.735, -4.343, 21.119], [-4.677, -2.098, 21.119], [-3.619, 0.146, 21.119], [-10.672, -4.841, 21.119], [-9.614, -2.597, 21.119], [-8.556, -0.353, 21.119], [-7.498, 1.891, 21.119], [-11.73, -7.086, 21.119], [-9.144, -8.249, 23.123], [-8.086, -6.005, 23.123], [-7.028, -3.761, 23.123], [-5.97, -1.517, 23.123], [-4.912, 0.728, 23.123], [-7.733, -10.244, 23.123], [-6.675, -8.0, 23.123], [-5.617, -5.756, 23.123], [-4.56, -3.512, 23.123], [-3.502, -1.267, 23.123], [-10.554, -6.254, 23.123], [-9.496, -4.01, 23.123], [-8.439, -1.766, 23.123], [-7.381, 0.478, 23.123], [-11.612, -8.499, 23.123]]}, "structure_relaxed_by_DFT": {"cell_angstrom": [[-5.29, 3.74, 0.0], [-5.29, -11.221, 0.0], [0.0, 0.0, 28.623]], "elements": ["O", "O", "O", "O", "Re", "Re", "Re", "Re", "O", "O", "O", "O", "O", "O", "O", "O", "O", "O", "O", "O", "Re", "Re", "Re", "Re", "O", "O", "O", "O", "O", "O", "O", "O", "O", "O", "O", "O", "Re", "Re", "Re", "Re", "O", "O", "O", "O", "O", "O", "O", "O", "O", "O", "O", "O", "Re", "Re", "Re", "Re", "O", "O", "O", "O", "O", "O", "O", "O", "Co", "Co", "Co", "Co", "Co", "Co", "Co", "Co", "Co", "Co", "Co", "Co", "Co", "Co", "Co", "Co", "Co", "Co", "Co", "Co", "Co", "Co", "Co", "Co", "Co", "Co", "Co", "Co", "Co", "Co", "Co", "Co", "Co", "Co", "Co", "Co", "Co", "Co", "Co", "Co", "Co", "Co", "Co", "Co", "Co", "Co", "Co", "Co", "Co", "Co", "Co", "Co", "Co", "Co", "Co", "Co", "Co", "Co", "Co", "Co"], "positions_angstrom": [[-0.023, 0.001, 5.5], [-5.312, -7.48, 5.5], [-5.312, 0.001, 5.5], [-5.312, -3.739, 5.5], [-5.28, -7.484, 7.196], [-5.28, -3.743, 7.196], [-10.569, -7.484, 7.196], [-5.28, -0.003, 7.196], [-5.279, -5.611, 7.261], [-5.279, -1.871, 7.261], [-5.279, -9.351, 7.261], [-5.279, 1.87, 7.261], [-9.129, -7.48, 8.269], [-3.839, -7.48, 8.269], [-3.839, 0.0, 8.269], [-3.839, -3.74, 8.269], [-6.673, -7.48, 8.324], [-6.673, -3.74, 8.324], [-1.383, 0.0, 8.324], [-6.673, 0.0, 8.324], [-7.932, -7.48, 9.772], [-7.932, -3.74, 9.772], [-2.642, 0.0, 9.772], [-2.642, -3.74, 9.772], [-7.936, -5.61, 9.753], [-2.646, -5.61, 9.753], [-2.646, 1.87, 9.753], [-2.646, -1.87, 9.753], [-6.612, -7.481, 11.059], [-6.612, -3.74, 11.059], [-1.322, 0.0, 11.059], [-6.612, 0.0, 11.059], [-9.257, -7.481, 11.059], [-3.967, -7.481, 11.059], [-3.967, 0.0, 11.059], [-3.967, -3.74, 11.059], [-5.289, -7.481, 12.402], [-5.245, -3.746, 12.387], [-0.007, -0.005, 12.392], [-5.269, -0.003, 12.398], [-5.344, -5.617, 12.399], [-5.216, -1.876, 12.408], [-5.25, -9.348, 12.413], [-5.363, 1.866, 12.407], [-9.149, -7.558, 13.565], [-3.852, -7.376, 13.615], [-3.815, 0.076, 13.584], [-3.789, -3.847, 13.599], [-6.514, -7.554, 13.889], [-6.457, -3.707, 13.829], [-1.224, 0.071, 13.856], [-6.466, -0.096, 13.859], [-7.996, -7.485, 14.971], [-7.893, -3.81, 14.926], [-2.656, -0.047, 15.011], [-2.607, -3.771, 15.008], [-7.935, -5.636, 14.85], [-2.536, -5.669, 15.318], [-2.699, 1.861, 15.292], [-2.497, -1.902, 15.051], [-9.878, -7.614, 16.027], [-9.43, -3.924, 16.198], [-4.389, -0.374, 16.053], [-4.279, -3.561, 16.111], [-9.013, -6.768, 17.433], [-8.009, -4.506, 17.432], [-7.048, -2.225, 17.229], [-5.86, 0.0, 17.275], [-10.116, -9.03, 17.356], [-7.595, -8.822, 17.187], [-6.67, -6.504, 17.434], [-5.616, -4.274, 17.315], [-4.538, -1.976, 17.311], [-3.301, 0.182, 17.494], [-10.563, -4.798, 17.425], [-9.52, -2.472, 17.456], [-8.347, -0.241, 17.504], [-7.252, 1.909, 17.143], [-11.45, -7.064, 17.179], [-8.945, -8.211, 19.312], [-7.922, -5.914, 19.379], [-6.865, -3.648, 19.29], [-5.827, -1.449, 19.269], [-4.73, 0.791, 19.349], [-7.51, -10.156, 19.337], [-6.52, -7.917, 19.335], [-5.473, -5.661, 19.348], [-4.419, -3.44, 19.359], [-3.317, -1.254, 19.316], [-10.377, -6.2, 19.332], [-9.348, -3.935, 19.38], [-8.259, -1.702, 19.342], [-7.171, 0.564, 19.335], [-11.46, -8.426, 19.237], [-9.08, -6.756, 21.372], [-8.022, -4.512, 21.372], [-6.964, -2.268, 21.372], [-5.906, -0.024, 21.372], [-10.138, -9.0, 21.372], [-7.669, -8.751, 21.372], [-6.611, -6.507, 21.372], [-5.553, -4.263, 21.372], [-4.495, -2.018, 21.372], [-3.437, 0.226, 21.372], [-10.49, -4.761, 21.372], [-9.432, -2.517, 21.372], [-8.374, -0.273, 21.372], [-7.316, 1.971, 21.372], [-11.548, -7.006, 21.372], [-8.962, -8.169, 23.375], [-7.904, -5.925, 23.375], [-6.846, -3.681, 23.375], [-5.788, -1.437, 23.375], [-4.73, 0.808, 23.375], [-7.552, -10.164, 23.375], [-6.494, -7.92, 23.375], [-5.436, -5.676, 23.375], [-4.378, -3.432, 23.375], [-3.32, -1.187, 23.375], [-10.373, -6.174, 23.375], [-9.315, -3.93, 23.375], [-8.257, -1.686, 23.375], [-7.199, 0.558, 23.375], [-11.431, -8.419, 23.375]]}, "notes_on_the_results": {"warnings": ["The film wasn't laid on the reconstruction whose surface energy is given, but on a costlier one. On the lower one its height, its structure and any barrier could differ a good deal."], "why_null": "Values of work_of_adhesion_J_per_m2, work_to_part_J_per_m2, work_to_part_before_sides_relax_J_per_m2, work_to_part_by_PET_MAD_J_per_m2, given_back_as_sides_relax_J_per_m2 and contact_angle_degrees that aren't known to be sound are left out."}, "run_times": ["search of a film's placings with PET-MAD (124 atoms): 163 s on 16 vCPUs (Intel Xeon).", "r²SCAN+rVV10 relaxation of a slab (124 atoms): 980 s on 60 vCPUs (Intel Xeon).", "r²SCAN+rVV10 relaxation of a slab, 5 runs (60 to 64 atoms): 26 to 1,116 s each on 16 vCPUs (AMD EPYC, Intel Xeon)."]}